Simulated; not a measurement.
{"formula": "SrCoAuP", "space_group": "P4/nmm", "property": "magnetic ground state among collinear orders", "method": {"name": "r²SCAN", "program": "dft", "known_error": "On metals of V to Ni other than oxides and halides in our tests, it told rightly whether a magnet has a net moment or is an antiferromagnet in 82 of 96, made strong magnets' net moments 14% too large on average, and gave moments to 13 of 22 that have no magnetic order. Its competing phases and elements may have used any of our builds. Put on one zero, their energies agreed within 0.13 meV per atom in nine of ten, but about one magnetic run in fifty ended in another state."}, "notes": ["The moments are spins alone, and a site's is that within a sphere whose radius is about 0.4 of its atom's shortest bond.", "The values with spin–orbit coupling rest on a further run, with no atom moved and the spins started along c. All the others leave it out.", "r²SCAN puts the magnetic metals Cr, Fe and Co too low in energy beside many of their compounds, so one that has been made can seem unstable, most of all where that element is among its competing phases.", "Plain r²SCAN's moments in the antiferromagnetic metals that we tested were about right where the measured ones are large, but 1 to 2 μB too high where those are about 2 μB or less. Plain r²SCAN also gives moments, small or large, to many metals that have no magnetic order."], "caution": "Some of these results are doubtful; see the notes after them.", "structure": {"origin_choice": 2, "cell": {"a": 3.847, "c": 10.695}, "sites": [["Sr", "2c", 0.25, 0.25, 0.2525], ["Co", "2a", 0.75, 0.25, 0], ["Au", "2b", 0.75, 0.25, 0.5], ["P", "2c", 0.25, 0.25, 0.8969]], "relaxed_in": "r²SCAN", "starting_structure": "a calculated one from the Alexandria database"}, "values": {"magnetic_order": "antiferromagnetic", "kind_of_order_is_decided_in_this_method": false, "net_moment_μB_per_formula_unit": 0.0, "site_moments_μB": {"Co": [0.66, -0.66]}, "with_spin_orbit": {"sizes_of_spin_moments_μB": {"Co": 0.67}}, "without_it_on_the_same_k_points": {"sizes_of_spin_moments_μB": {"Co": 0.67}}, "list_of_orders": [{"order": "parallel spins", "energy_meV_per_magnetic_atom": 0}, {"order": "the ground state's order (spins opposed in none of the Co–Co pairs at 2.72 Å and all at 10.70 Å)", "energy_meV_per_magnetic_atom": 0.1}, {"order": "spins opposed in half of the Co–Co pairs at 2.72 Å and none at 10.70 Å", "energy_meV_per_magnetic_atom": 34}, {"order": "spins opposed in half of the Co–Co pairs at 2.72 Å and all at 10.70 Å", "energy_meV_per_magnetic_atom": 37}, {"order": "spins opposed in all of the Co–Co pairs at 2.72 Å and all at 10.70 Å (0.3 μB on Co)", "energy_meV_per_magnetic_atom": 97}]}, "ground_state": {"method": "r²SCAN", "program": "dft", "energy_above_hull_meV_per_atom": 61}, "notes_on_the_results": {"notes": ["By their coarse meshes of k-points, the list's energies can be several meV off.", "The magnetic order is undecided, since the lowest states are too close to rank with confidence. One of them has a net moment of 0.7 μB per formula unit, and the values are for another. Spins are parallel out to 9.81 Å, and opposed in all of the Co–Co pairs at 10.70 Å and in none at 10.88 Å. The spins form alternating (001) layers, 10.7 Å apart.", "This is the lowest state found from 12 collinear starts. The list's distances and energies, per Co, are from rougher runs with fewer k-points, on the structure relaxed from parallel spins. With the full k-points, and relaxed only where that promised a gain, this state lies 0.8 meV per Co below parallel spins. Relaxing this order promised next to no gain, so its structure is the one to which the parallel start relaxed. The list leaves out further states, from +45 up."]}}